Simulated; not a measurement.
{"formula": "CsPbI3", "space_group": "Pnma", "property": "the gap and the moments in a hybrid functional", "method": {"name": "a hybrid functional, starting from the crystal as relaxed in r²SCAN+rVV10", "program": "dft", "settings": {"hybrid": "B3LYP"}, "run_in": "B3LYP", "as_run": ["The DFT code calculated the crystal as relaxed in r²SCAN+rVV10, with no atom moved, in B3LYP, which has 20% exact exchange at every range, with parameters fitted to molecules."], "in_general": "Bands and any moments are made self-consistent in the hybrid from the ground state's magnetic order, with atoms held and without spin–orbit coupling. The less a crystal screens, the more exact exchange it needs. In our tests against 125 nonmagnetic solids' measured gaps, HSE06 was mostly nearer where PBE0 gave under 5 eV, which averaged 0.5 too wide. PBE0 was nearer above. Beyond 6.5 eV both fell short. The DFT code gives the levels and the moments, and our own scripts find the band edges among them.", "caveats": ["Spin–orbit coupling, which is left out, may narrow this gap. In our tests on 186 insulators with lead, pooled over methods from PBE and r²SCAN to hybrids and G₀W₀, it took 0.3 eV off the gap in the median, and up to 1.4.", "Two forms have this group. This is the black perovskite, and the yellow form is calculated apart."]}, "notes": ["The DFT code calculated the crystal as relaxed in r²SCAN+rVV10, with no atom moved, in B3LYP, which has 20% exact exchange at every range, with parameters fitted to molecules."], "values": {"band_gap_by_B3LYP_in_eV": 2.76}, "structure": {"cell": {"a": 9.057, "b": 12.462, "c": 8.275}, "sites": [["Cs", "4c", 0.09, 0.25, 0.4608], ["Pb", "4a", 0, 0, 0], ["I", "4c", 0.4975, 0.25, 0.5826], ["I", "8d", 0.1898, 0.5392, 0.6788]], "relaxed_in": "r²SCAN+rVV10", "starting_structure": "a measured one from the Crystallography Open Database"}, "notes_on_the_results": {"notes": ["Band gap (B3LYP): 2.76 eV, direct, at Γ. Spin–orbit coupling, which is left out, may narrow this gap. In our tests on 186 insulators with lead, pooled over methods from PBE and r²SCAN to hybrids and G₀W₀, it took 0.3 eV off the gap in the median, and up to 1.4. r²SCAN+rVV10's own gap is 2.06 eV, and direct."]}, "run_times": {"this_calculation": ["B3LYP single point with band energies (20 atoms, 8 k-points, bands at 1 k-point): 26 s on 32 vCPUs (AMD EPYC)."]}}